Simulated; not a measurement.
{"fragment": "SiHCl2", "formula": "SiHCl2", "covered_by": "CO*, 4 in the cell, or 3.6 a nm²", "face": "CoSi₂(111)", "about": "Part of a network of reactions for the thermal atomic layer deposition of CoSi2 on itself. The slab was cut from the crystal at rev-vdW-DF2's lattice (a = 5.349 Å), and is 10.7 Å thick, with its lowest 50% of atoms held and Si outermost. In rev-vdW-DF2 it had the lowest surface energy of 18 endings of 9 low-index faces that aren't polar, each in its smallest cell, at chemical potentials midway between those of the film's equilibria with its two neighbouring solids. In rev-vdW-DF2's tests of this slab with Cl, CO and an adatom, a finer k-mesh than the energies' moved an energy of adsorption by up to 0.02 eV (1.6%), a wider cell (where the site was the same) by 0.01 eV (1.2%), and more held layers by 0.09 eV (7.5%), where the percentages are of those energies' mean size.", "method": "Plane-wave PAW DFT in our DFT code. rev-vdW-DF2 made the structures and vibrations, from starts that learned potentials proposed, and r²SCAN+rVV10, optB88-vdW and RPBE are single points on those structures. optB88-vdW is close kin to rev-vdW-DF2, so their agreement shows little. RPBE has no dispersion, so it binds large fragments too weakly, to the slab and to each other. A star marks what is adsorbed. Energies are electronic, with no zero-point energy unless they say so. PET-MAD ran with D3 dispersion. The slab is Co36Si72, with its lowest 54 atoms held, in a cell of 1.12 nm² by 27.5 Å, with a dipole correction. Its k-mesh is 2×2 shifted for structures and 3×3 shifted for energies, which are extrapolated from a Gaussian smearing of 0.2 eV. Each energy had a search for lower electronic states. rev-vdW-DF2's also tested for a magnet, and the other methods have spin only where it found one. In a bond or a structure the slab's atoms are marked (s) and the layer's (l), and z is from the slab's highest atom under the layer alone. Atoms count as bonded within 1.22 times the sum of their covalent radii plus 0.1 Å, and hollows of different stacking aren't told apart. Wavenumbers are with the slab held still, so by the reduced mass the stretch of a bond to one of its atoms is too low, by up to about half where that atom is much the lighter. The layer is held still too, so the stretch of a heavy atom's bond to one of its light atoms can be several times too low. The layer's copies are spectators, and whatever the equation names is added to them. Every structure has that same count, which stay whole on the slab but are arranged anew, and its energy is taken against the layer alone, as its own search arranged it, which needn't be the lowest way. What is added can squeeze the spectators into the rest of a small cell, which can cost more than on a wide face at this coverage. Only a metal atom that is added, bare or in a complex, may bond to spectators, and not if one of its ligands is their like. Any other bond to one counts as another species, and so as another step. Whether such a layer would form, or last at a process's temperature, isn't tested here.", "the_layer_alone_in_rev-vdW-DF2": {"copies_by_their_bonds": {"C to 1 Co": 4}}, "known_errors": ["Against 9 binding energies of H, O and small molecules on Ru, Rh and Ir, derived from measurements, the mean absolute error was 0.33 eV (29% of the mean size) in rev-vdW-DF2, 0.49 (43%) in r²SCAN+rVV10, 0.33 (29%) in optB88-vdW and 0.29 (25%) in RPBE. In rev-vdW-DF2, all of them were too strong. RPBE's error is mostly that of NH₃ and two alkanes, which it binds too weakly or not at all. In rev-vdW-DF2, 7 differences between them of over 0.2 eV (0.61 on average) were 25% off, and 100% had the right sign. So rev-vdW-DF2 missed our pass mark (0.2 eV and 25%, with differences under 50% off and 85% right in sign). Trends between faces are barely tested. No measured case had a halogen, a precursor or a large ligand, or was on Mo or a compound.", "That check is of clean faces. Among spectators only two values were checked, water's binding among O on Ru and CO's barrier to burning among O on Rh (with 0.44 of a layer, against the measured 0.5), and the mean absolute error was 0.18 eV (20% of the mean size) in rev-vdW-DF2, 0.33 (37%) in r²SCAN+rVV10, 0.18 (21%) in optB88-vdW and 0.27 (30%) in RPBE. These are too few for a pass.", "A lower arrangement may exist. A fragment that is no step's reactant has seldom had such a start.", "Of 161 random states and tops on covered faces, a search twice as long from another seed found one lower by over 0.1 eV for 29 (18%), by 1.12 eV at most, and only a higher one for 25. It found one for 1 of the 2 that had none.", "In 14 random cases with no spin in the narrower cells, VASP's r²SCAN+rVV10 gave the saddles' heights over their two ends within 0.008 eV of this program's on average (1.0% of their mean size), and 0.04 eV at worst."], "search": "The learned potential PET-MAD relaxed 65 starts, and then 32 changes to the lowest. Another learned potential relaxed the lowest again. DFT relaxed 5 of the proposed structures.", "reaction": "2 HCl(g) + SiH4(g) → SiHCl2* + 2.5 H2(g)", "its_energy_eV": {"covered": {"rev-vdW-DF2": -2.31, "r²SCAN+rVV10": -2.48, "optB88-vdW": -2.36, "RPBE": -1.27, "range": "1.21 eV, 57% of their mean size (0.17 eV without RPBE)", "signs": "agree"}, "clean": {"rev-vdW-DF2": -2.63, "r²SCAN+rVV10": -2.8, "optB88-vdW": -2.65, "RPBE": -1.74}}, "rise_from_the_clean_face_eV": {"rev-vdW-DF2": 0.32, "r²SCAN+rVV10": 0.33, "optB88-vdW": 0.3, "RPBE": 0.47, "range": "0.17 eV, 48% of their mean size (0.03 eV without RPBE)", "signs": "agree"}, "in_rev-vdW-DF2": {"bonded": "Si to 1 Co and 2 Si", "bonded_on_the_clean_face": "Si to 1 Co and 2 Si", "bonds_to_the_slab_Å": {"Si2–Co(s)": [2.28], "Si2–Si(s)": [2.83, 2.85]}, "own_bonds_Å": {"Cl1–Si2": 2.13, "Si2–H3": 1.5, "Si2–Cl4": 2.1}, "bader_charge_e": -0.08, "bader_charges_e": {"Cl1": -0.7, "Si2": 1.99, "H3": -0.62, "Cl4": -0.73}, "work_function_eV": {"the_layer_alone": 5.38, "with_it": 5.54}, "wavenumbers_cm-1": "31 52 75 111 124 191 272 440 484 747 768 2104", "to_the_nearest_spectators_Å": ["Cl1–C(l) 3.57", "Si2–C(l) 3.75", "Cl4–O(l) 4.83"], "structure_Å": "Cl1 0.00 0.00 2.78; Si2 0.68 1.79 1.85; H3 -0.33 2.76 2.38; Cl4 2.42 2.24 2.92; Co(s) 0.84 1.62 -0.42; Si(s) -1.00 0.43 -0.01; Si(s) 0.87 3.88 -0.05; C(l) 2.85 -1.70 1.49; C(l) -3.05 1.61 1.49; O(l) 6.49 4.83 2.64"}, "run_times": ["a search for a fragment's layers with the learned potential PET-MAD (144 atoms): 5,457 s on 16 vCPUs (AMD EPYC).", "anneals by molecular dynamics, and relaxations with a learned potential, and not DFT (116 atoms): 148 s on one shared H100.", "relaxations with a learned potential, and not DFT, 2 runs (116 to 120 atoms): 1 s each on one shared H100.", "rev-vdW-DF2 relaxation of a slab in our DFT code, 9 runs (116 to 120 atoms): 85 to 477 s each on 16 vCPUs (AMD EPYC, Intel Xeon).", "rev-vdW-DF2 single point on a slab in our DFT code, with a search for lower electronic states, 3 runs (116 to 120 atoms): 50 to 754 s each on 16 vCPUs (AMD EPYC, Intel Xeon).", "a search for a fragment's poses with the learned potential PET-MAD (112 atoms): 625 s on 16 vCPUs (AMD EPYC).", "a search for a fragment's poses among spectators with the learned potential PET-MAD (120 atoms): 652 s on 16 vCPUs (Intel Xeon).", "r²SCAN+rVV10 single point on a slab in our DFT code, with a search for lower electronic states, 2 runs (116 to 120 atoms): 174 to 226 s each on 16 vCPUs (AMD EPYC).", "optB88-vdW single point on a slab in our DFT code, with a search for lower electronic states, 2 runs (116 to 120 atoms): 78 to 208 s each on 16 vCPUs (AMD EPYC, Intel Xeon).", "RPBE single point on a slab in our DFT code, with a search for lower electronic states, 2 runs (116 to 120 atoms): 49 to 137 s each on 16 vCPUs (AMD EPYC, Intel Xeon).", "rev-vdW-DF2 force constants of an adsorbate by finite differences in our DFT code (120 atoms): 327 s on 16 vCPUs (AMD EPYC)."]}